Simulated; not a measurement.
{"formula": "BaNi4Ga6", "space_group": "P-6m2", "property": "Bader charges", "method": {"name": "r²SCAN, with Bader's analysis of the density", "program": "our DFT code", "known_error": "In our tests on over 100 crystals, our DFT code's and VASP's mean charges of an element differed by 0.01 e in the median, and by about 0.3 e at most, in perchlorates, where our DFT code's match a calculation with all the electrons."}, "notes": ["Sites are numbered by element in the order of the structure's list, and are given only where an element's atoms differ by 0.05 e or more.", "A Bader charge is not an oxidation state: in a salt it's usually smaller, and in an alloy it also counts how the atoms share the space.", "Our own script averages the atoms' charges, and gives any maximum of the density on a bond between two like atoms of a non-metal or metalloid to those atoms.", "Electrons between the atoms, as in an electride, count as an atom's unless the density has a maximum there."], "values": {"mean_charges_e": {"Ba": 1.15, "Ni": -0.49, "Ga": 0.13}, "charges_of_unlike_sites_e": {"Ni1": -0.68, "Ni2": -0.42, "Ga1": 0.21, "Ga2": 0.06}, "mean_basin_volumes_Å3": {"Ba": 23.0, "Ni": 14.4, "Ga": 15.3}}, "structure": {"cell": {"a": 7.045, "c": 4.007}, "sites": [["Ba", "1a", 0, 0, 0], ["Ni", "1c", "1/3", "2/3", 0], ["Ni", "3k", 0.7838, 0.2162, 0.5], ["Ga", "3j", 0.5345, 0.4655, 0], ["Ga", "3k", 0.2044, 0.7956, 0.5]], "relaxed_in": "r²SCAN", "starting_structure": "a calculated one from the Alexandria database"}, "ground_state": {"method": "r²SCAN", "program": "our DFT code", "energy_above_hull_meV_per_atom": 114, "magnetic_order": "none"}, "run_times": {"this_property": ["Our DFT code, r²SCAN single point with Bader charges (11 atoms, 588 k-points): 75 s on 4 vCPUs (Intel Xeon)."]}}